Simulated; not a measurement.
{"formula": "Mg2InSbN4", "space_group": "Pmn2_1", "property": "spin–orbit splittings at the band edges", "method": {"name": "r²SCAN with spin–orbit coupling", "program": "dft", "known_error": "In our tests on 11 semiconductors with no atom heavier than tellurium, r²SCAN's split-off energies were typically 5% under the measured ones (in Carrier and Wei, arXiv:cond-mat/0403409), while its gaps are usually too narrow, and its spin splittings have had only one test against measurement (Sakano et al., arXiv:1205.3005)."}, "notes": ["The bands, and so the gap, were made self-consistent with spin–orbit coupling, with no atom moved.", "Coordinates of k are in the reciprocal axes of the conventional cell.", "The remaining notes are on the crystal's structure and ground state.", "The gap in r²SCAN is typically 20 to 30% too narrow, by our tests."], "structure": {"cell": {"a": 6.831, "b": 5.943, "c": 5.486}, "sites": [["Mg", "4b", 0.2492, 0.167, 0], ["In", "2a", 0, 0.335, 0.4988], ["Sb", "2a", 0, 0.6702, 0.9952], ["N", "2a", 0, 0.349, 0.1021], ["N", "2a", 0, 0.6778, 0.6319], ["N", "4b", 0.2355, 0.8337, 0.1176]], "relaxed_in": "r²SCAN", "starting_structure": "a calculated one from the Alexandria database"}, "values": {"r²SCAN_gap_without_the_coupling_eV": 1.53, "r²SCAN_gap_with_the_coupling_eV": 1.53, "valence_top_at": "near k = (0.04, 0, 0)", "conduction_bottom_at": "Γ", "valence_spin_splitting_meV": 4, "valence_spin_splitting_coefficient_α_eV_Å": 0.07, "conduction_spin_splitting_meV": 0, "conduction_spin_splitting_coefficient_α_eV_Å": "under 0.05"}, "ground_state": {"method": "r²SCAN", "program": "dft", "energy_above_hull_meV_per_atom": 7, "magnetic_order": "none"}, "notes_on_the_results": {"notes": ["Without the coupling, neither edge is a threefold level that lies clear of the other bands, so no split-off energy is given.", "Spins at the valence edge: the band's two branches lie 4.3 meV apart. The edge lies 0.038 Å⁻¹ from Γ, where time reversal makes them meet, and 2.0 meV higher than the band there. Near Γ they part by 2αk, with a linear coefficient α of 0.07 eV Å across [0 0 1] and next to nothing along it. The spins circle round the point at right angles to k, in Rashba's pattern. Their component along any one axis makes up at most 63% of their squared length, with each direction of k weighted by its splitting squared.", "Spins at the conduction edge: the band's two branches lie within 1 meV of each other. Near Γ they have no splitting that is linear in k, or one with a coefficient under 0.05 eV Å."]}, "run_times": {"this_property": ["r²SCAN+SOC single point with band energies (16 atoms, 48 k-points, with a search for the band edges): 2.8 min on 16 vCPUs (AMD EPYC)."]}}